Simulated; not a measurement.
{"material": "amorphous SiO₂/largely crystalline HfO₂ with an oxide layer of 75% Ti and 25% Bi", "family": "dipole layers between amorphous silica and largely crystalline hafnia", "design": {"dopant": "Ti", "codopant": "Bi", "share": 25}, "added_cations_1e14_per_cm2": {"Bi": 1.81, "Ti": 5.44}, "method": "Learned potentials made this structure. NEP89 quenched the two films, and PET-MAD relaxed them, and then, with every mass set to 25 u, melted the middle of the stack at 5000 K, held it at 3200 K for 4.5 ps, cooled it to 1400 K in 9 ps and then to 100 K, and relaxed it. r²SCAN at 500 eV (PAW, Γ point, dipole correction) then relaxed it for up to 12 steps, towards 0.12 eV/Å. Atoms tagged 0 stayed where the potentials put them, and those tagged 2 moved as one body. The undoped stacks' and crystalline oxides' values were calculated beforehand in the DFT code, with the same PAW files. A threshold shift is the vacuum step of a blank, which is the same stack with a layer of HfO₂, less this stack's.", "check_against_measurements": "This method missed its check: for six elements, differences between mean shifts were 0.32 V off, where 0.25 was allowed and predicting no change gives 0.44. That supports a large change's direction, and not its size. The other quantities are unchecked. No measured shift was compared for Bi. Measured with Ti alone, in other stacks: about +0.25 V for 1 nm of its oxide (Maeng et al., Applied Physics Letters 96, 082905, 2010).", "limits": "There is no silicon channel, gate metal or fixed charge, and the layer was put at the interface by hand. The potentials have no explicit long-range electrostatics. PET-MAD's energies favour large dipoles more than r²SCAN's do, so it probably exaggerates differences between layers. The slab's free faces can set its gap. The melt's height is fixed by an assumed volume for each oxide, which the added thickness mostly repeats.", "note": "This is one small glass. Its step scatters from glass to glass by 0.6 to 1.2 V, depending on the layer, so only the mean of many is a prediction. A state's shares are as the DFT code divides it among the atoms, and another division would give other shares.", "zero_of_the_shifts": "The blank only adds HfO₂ to HfO₂, which should shift nothing, yet its vacuum step lies 0.26 ± 0.05 V from that of the stack with no layer, for an unknown cause. So the zero of these shifts is unsure by about that much, and those from the blank were mostly more negative than the measured ones.", "threshold_shift_of_all_cells_V": {"mean": -0.28, "standard_error": 0.057, "cells": 126, "mean_from_the_stack_with_no_layer": -0.018}, "r2SCAN": {"vacuum_step_hafnia_less_silica_eV": -1.041, "slab_gap_eV": 2.993, "highest_filled_state_shares": {"O": 0.95, "Si": 0.0, "Hf": 0.04, "Bi": 0.01, "Ti": 0.0}, "lowest_empty_state_shares": {"O": 0.19, "Si": 0.01, "Hf": 0.01, "Bi": 0.03, "Ti": 0.76}, "threshold_shift_V": -0.421, "largest_force_left_eV_per_angstrom": 0.086, "dopants": {"Bi": {"effective_coordination_number": 2.66, "oxygen_bond_angstrom": 2.146, "share_of_its_oxygens_on_Si": 0.5, "share_of_its_oxygens_on_Hf": 0.5}, "Ti": {"effective_coordination_number": 4.39, "oxygen_bond_angstrom": 1.866, "share_of_its_oxygens_on_Si": 0.54, "share_of_its_oxygens_on_Hf": 0.54}}, "Si_O_Si_bridges": 39, "oxygens_on_one_Si": 18, "O_O_bonds": 0}, "structure_from_the_learned_potentials": {"cell_angstrom": [10.5, 10.5, 29.0], "elements": "O Si O O O O O O O O O O O Si Si Si O O Si Si O O O O Si Si O Si Si O Si O Si O O O O Si O Si Si O O O Si O O O O O Si O O O O O O O Si O Si O Si O O Si Si Si Si O O O Hf O O Hf Hf O O O O O O O O O O O O Hf O O O Hf O Hf O O O O O O Hf O Hf O O Hf Hf Hf O O Hf O O O Hf Hf O O O O Hf O Hf Hf O Hf O Hf O Hf O O Hf Hf O O O Hf O O O Hf O Bi Ti Ti O Ti Ti O O Bi O O O O O O O O Ti O O O Ti", "tags": "01100111000100001100110111110001100100111000001010010110000111100011001111121122222111212221111211212221112211212222112211212122112221122211121211111111111111111111111", "positions_angstrom": [[9.02, 7.674, 6.156], [8.643, 8.722, 12.202], [2.12, 6.264, 14.428], [6.569, 7.898, 8.766], [5.704, 0.952, 7.808], [2.47, 8.687, 12.798], [7.311, 5.538, 13.122], [2.282, 1.798, 9.809], [7.184, 9.766, 6.218], [5.627, 4.313, 5.59], [6.888, 3.154, 7.475], [1.319, 3.572, 11.573], [9.786, 10.264, 6.116], [10.114, 6.482, 6.494], [3.222, 9.884, 6.436], [6.782, 3.162, 5.847], [9.552, 10.051, 12.038], [8.771, 10.454, 14.432], [4.653, 4.762, 6.856], [9.652, 3.538, 6.131], [5.697, 5.859, 10.407], [3.387, 4.923, 9.891], [3.261, 10.345, 7.988], [5.534, 3.132, 9.841], [6.048, 2.725, 16.095], [2.544, 6.339, 9.896], [2.202, 9.769, 10.258], [9.727, 3.252, 15.218], [9.175, 4.836, 8.753], [6.327, 1.685, 5.356], [5.993, 0.391, 6.284], [6.866, 10.099, 10.257], [3.096, 8.911, 11.325], [0.166, 2.249, 5.989], [3.303, 5.57, 6.431], [3.4, 7.46, 10.685], [5.41, 5.811, 7.822], [2.508, 6.942, 6.848], [4.559, 9.656, 11.529], [4.826, 4.482, 10.554], [7.693, 8.874, 9.466], [2.224, 7.022, 8.441], [3.272, 8.268, 6.356], [9.987, 6.098, 8.086], [8.67, 9.215, 6.647], [1.891, 0.118, 5.815], [8.457, 8.102, 10.696], [4.352, 3.371, 7.692], [6.074, 0.858, 12.805], [10.084, 5.055, 5.684], [0.534, 0.724, 6.518], [9.768, 4.36, 10.164], [1.067, 7.062, 6.137], [1.388, 1.073, 12.341], [4.767, 4.482, 12.19], [8.748, 9.251, 8.268], [8.274, 3.358, 5.275], [9.363, 3.619, 7.714], [5.638, 2.512, 8.281], [3.639, 2.258, 11.862], [6.096, 10.085, 11.708], [9.165, 7.754, 13.398], [0.322, 4.809, 11.302], [4.597, 10.316, 5.716], [0.81, 0.624, 8.148], [6.348, 6.304, 9.022], [2.092, 2.178, 11.378], [1.753, 5.152, 15.566], [2.168, 0.381, 9.038], [7.698, 5.417, 9.017], [5.188, 6.457, 14.618], [1.174, 6.06, 10.707], [5.463, 8.037, 15.861], [9.451, 4.729, 17.89], [3.864, 3.445, 20.182], [2.122, 0.683, 23.292], [2.109, 4.378, 19.455], [2.147, 1.067, 16.243], [3.871, 7.082, 23.724], [3.871, 9.889, 23.665], [7.37, 9.891, 23.673], [7.373, 1.832, 23.723], [3.872, 4.64, 23.67], [5.519, 3.392, 14.648], [6.913, 3.018, 20.017], [6.496, 3.845, 17.18], [9.112, 4.686, 21.716], [1.818, 5.73, 17.1], [9.121, 7.408, 21.909], [9.121, 0.686, 23.295], [5.62, 9.934, 21.711], [8.37, 4.206, 15.149], [10.033, 5.23, 12.645], [5.573, 7.783, 19.225], [9.732, 2.349, 16.546], [2.122, 5.934, 23.297], [7.062, 1.566, 15.616], [2.753, 3.845, 15.456], [9.111, 9.935, 21.711], [3.389, 0.717, 18.638], [7.37, 4.642, 23.678], [5.621, 4.686, 21.716], [5.623, 0.685, 23.296], [7.341, 8.528, 20.009], [5.523, 4.454, 19.356], [3.936, 4.133, 17.927], [3.872, 1.83, 23.723], [0.372, 3.271, 22.197], [0.458, 1.13, 17.408], [0.89, 7.406, 17.926], [2.119, 4.682, 21.714], [0.45, 0.56, 19.285], [3.874, 8.52, 22.194], [2.122, 2.156, 21.905], [5.622, 7.407, 21.911], [2.119, 9.931, 21.71], [2.21, 9.975, 19.672], [9.516, 5.397, 19.689], [0.37, 9.89, 23.662], [0.373, 7.082, 23.723], [5.076, 9.066, 17.67], [9.786, 9.808, 17.245], [0.372, 8.519, 22.193], [4.556, 6.156, 19.563], [7.372, 3.276, 22.2], [7.836, 5.479, 17.115], [7.373, 7.084, 23.725], [3.872, 3.271, 22.196], [9.4, 7.387, 18.433], [9.179, 9.428, 19.32], [0.374, 1.831, 23.722], [9.12, 5.936, 23.3], [5.624, 2.158, 21.911], [0.506, 8.658, 20.024], [9.376, 8.746, 15.486], [5.623, 5.935, 23.301], [9.122, 2.159, 21.909], [0.371, 4.64, 23.668], [0.992, 6.093, 19.502], [3.635, 10.28, 16.862], [3.918, 8.756, 20.091], [2.122, 7.405, 21.907], [1.611, 2.894, 18.058], [7.371, 8.525, 22.197], [0.284, 4.528, 15.196], [6.15, 1.043, 19.709], [1.952, 8.105, 14.51], [6.951, 0.051, 14.602], [5.113, 10.143, 15.149], [8.886, 5.775, 13.959], [5.663, 5.049, 13.647], [7.25, 8.932, 15.572], [0.617, 9.674, 14.457], [4.194, 1.648, 13.723], [3.331, 8.498, 15.611], [0.571, 7.695, 15.907], [8.01, 0.52, 19.095], [8.604, 6.708, 15.634], [2.126, 9.055, 17.855], [7.061, 9.132, 12.661], [7.378, 5.568, 19.234], [6.219, 6.872, 17.324], [10.434, 0.516, 13.363], [0.307, 3.746, 20.126], [10.01, 2.253, 13.967], [4.743, 1.861, 16.644], [3.103, 2.885, 16.99]]}, "structure_after_r2SCAN": {"cell_angstrom": [10.5, 10.5, 29.0], "elements": "O Si O O O O O O O O O O O Si Si Si O O Si Si O O O O Si Si O Si Si O Si O Si O O O O Si O Si Si O O O Si O O O O O Si O O O O O O O Si O Si O Si O O Si Si Si Si O O O Hf O O Hf Hf O O O O O O O O O O O O Hf O O O Hf O Hf O O O O O O Hf O Hf O O Hf Hf Hf O O Hf O O O Hf Hf O O O O Hf O Hf Hf O Hf O Hf O Hf O O Hf Hf O O O Hf O O O Hf O Bi Ti Ti O Ti Ti O O Bi O O O O O O O O Ti O O O Ti", "tags": "01100111000100001100110111110001100100111000001010010110000111100011001111121122222111212221111211212221112211212222112211212122112221122211121211111111111111111111111", "positions_angstrom": [[9.02, 7.674, 6.156], [8.71, 8.669, 12.111], [2.233, 6.12, 14.141], [6.569, 7.898, 8.766], [5.704, 0.952, 7.808], [2.555, 8.653, 12.691], [7.414, 5.433, 12.954], [2.318, 1.808, 9.76], [7.184, 9.766, 6.218], [5.627, 4.313, 5.59], [6.888, 3.154, 7.475], [1.418, 3.561, 11.528], [9.786, 10.264, 6.116], [10.114, 6.482, 6.494], [3.222, 9.884, 6.436], [6.782, 3.162, 5.847], [9.648, 9.97, 11.898], [8.897, 10.338, 14.297], [4.653, 4.762, 6.856], [9.652, 3.538, 6.131], [5.717, 5.847, 10.411], [3.426, 4.92, 9.843], [3.261, 10.345, 7.988], [5.563, 3.122, 9.829], [6.196, 2.586, 15.939], [2.606, 6.342, 9.872], [2.223, 9.76, 10.23], [9.844, 3.112, 15.037], [9.175, 4.836, 8.753], [6.327, 1.685, 5.356], [5.993, 0.391, 6.284], [6.943, 10.107, 10.217], [3.179, 8.91, 11.239], [0.166, 2.249, 5.989], [3.303, 5.57, 6.431], [3.506, 7.469, 10.595], [5.41, 5.811, 7.822], [2.508, 6.942, 6.848], [4.625, 9.678, 11.457], [4.845, 4.467, 10.53], [7.709, 8.852, 9.446], [2.224, 7.022, 8.441], [3.272, 8.268, 6.356], [9.987, 6.098, 8.086], [8.67, 9.215, 6.647], [1.891, 0.118, 5.815], [8.468, 8.026, 10.633], [4.352, 3.371, 7.692], [6.169, 0.836, 12.737], [10.084, 5.055, 5.684], [0.534, 0.724, 6.518], [9.83, 4.355, 10.133], [1.067, 7.062, 6.137], [1.518, 1.038, 12.293], [4.767, 4.435, 12.154], [8.748, 9.251, 8.268], [8.274, 3.358, 5.275], [9.363, 3.619, 7.714], [5.638, 2.512, 8.281], [3.739, 2.234, 11.768], [6.167, 10.082, 11.655], [9.235, 7.676, 13.271], [0.422, 4.787, 11.238], [4.597, 10.316, 5.716], [0.81, 0.624, 8.148], [6.348, 6.304, 9.022], [2.178, 2.165, 11.336], [1.902, 4.988, 15.268], [2.168, 0.381, 9.038], [7.698, 5.417, 9.017], [5.315, 6.283, 14.526], [1.247, 6.069, 10.694], [5.638, 7.883, 15.714], [9.645, 4.473, 17.672], [4.138, 3.116, 19.932], [2.385, 0.35, 23.047], [2.372, 4.106, 19.28], [2.303, 0.88, 16.06], [4.134, 6.749, 23.478], [4.134, 9.556, 23.419], [7.633, 9.558, 23.427], [7.636, 1.499, 23.477], [4.134, 4.307, 23.424], [5.677, 3.236, 14.493], [7.159, 2.73, 19.769], [6.634, 3.709, 17.025], [9.374, 4.353, 21.471], [2.017, 5.574, 16.78], [9.383, 7.074, 21.663], [9.383, 0.352, 23.049], [5.883, 9.601, 21.465], [8.492, 4.089, 15.019], [10.156, 5.191, 12.587], [5.784, 7.522, 19.027], [9.919, 2.144, 16.319], [2.384, 5.601, 23.051], [7.231, 1.43, 15.534], [2.911, 3.676, 15.152], [9.373, 9.602, 21.465], [3.581, 0.476, 18.46], [7.632, 4.309, 23.432], [5.883, 4.353, 21.47], [5.885, 0.352, 23.051], [7.578, 8.261, 19.775], [5.759, 4.187, 19.141], [4.049, 3.976, 17.721], [4.134, 1.497, 23.477], [0.635, 2.938, 21.951], [0.638, 0.96, 17.251], [1.093, 7.166, 17.7], [2.382, 4.349, 21.469], [0.676, 0.306, 19.11], [4.136, 8.187, 21.948], [2.385, 1.822, 21.659], [5.884, 7.074, 21.666], [2.382, 9.598, 21.464], [2.425, 9.703, 19.447], [9.768, 5.095, 19.476], [0.632, 9.556, 23.417], [0.635, 6.749, 23.477], [5.232, 8.852, 17.493], [9.96, 9.619, 17.088], [0.635, 8.186, 21.947], [4.782, 5.879, 19.369], [7.634, 2.942, 21.954], [8.046, 5.321, 16.959], [7.636, 6.75, 23.479], [4.135, 2.938, 21.951], [9.606, 7.123, 18.2], [9.406, 9.167, 19.133], [0.636, 1.498, 23.476], [9.383, 5.603, 23.054], [5.887, 1.824, 21.665], [0.753, 8.349, 19.77], [9.525, 8.632, 15.335], [5.885, 5.602, 23.055], [9.384, 1.826, 21.663], [0.633, 4.307, 23.422], [1.233, 5.795, 19.234], [3.795, 10.092, 16.671], [4.13, 8.461, 19.862], [2.384, 7.072, 21.661], [1.786, 2.697, 17.835], [7.634, 8.191, 21.951], [0.424, 4.355, 15.002], [6.38, 0.764, 19.464], [2.084, 7.956, 14.351], [7.077, -0.068, 14.483], [5.26, 10.013, 15.016], [8.958, 5.692, 13.827], [5.796, 4.915, 13.542], [7.4, 8.811, 15.431], [0.732, 9.58, 14.333], [4.243, 1.569, 13.621], [3.508, 8.322, 15.393], [0.715, 7.542, 15.697], [8.267, 0.279, 18.944], [8.745, 6.593, 15.494], [2.326, 8.82, 17.62], [7.133, 9.102, 12.594], [7.605, 5.332, 19.059], [6.415, 6.686, 17.15], [10.528, 0.409, 13.244], [0.555, 3.451, 19.898], [10.028, 2.161, 13.738], [4.877, 1.739, 16.468], [3.235, 2.758, 16.732]]}, "run_times": ["melt and quench of 2 cells with the learned potential PET-MAD, 64 runs (167 atoms): 2,158 to 6,281 s each on 4 vCPUs (AMD EPYC, Intel Xeon).", "r²SCAN relaxation, 128 runs (167 atoms): 103 to 1,185 s each on 16 vCPUs (AMD EPYC, Intel Xeon).", "HSE06 single point, 4 runs (167 atoms): 488 to 725 s each on 16 vCPUs (AMD EPYC, Intel Xeon)."]}